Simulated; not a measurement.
{"material": "amorphous SiO₂/largely crystalline HfO₂ with an oxide layer of 75% Ga and 25% Tl", "family": "dipole layers between amorphous silica and largely crystalline hafnia", "design": {"dopant": "Tl", "codopant": "Ga", "share": 75}, "added_cations_1e14_per_cm2": {"Ga": 5.44, "Tl": 1.81}, "method": "Learned potentials made this structure. NEP89 quenched the two films, and PET-MAD relaxed them, and then, with every mass set to 25 u, melted the middle of the stack at 5000 K, held it at 3200 K for 4.5 ps, cooled it to 1400 K in 9 ps and then to 100 K, and relaxed it. r²SCAN at 500 eV (PAW, Γ point, dipole correction) then relaxed it for up to 12 steps, towards 0.12 eV/Å. Atoms tagged 0 stayed where the potentials put them, and those tagged 2 moved as one body. The undoped stacks' and crystalline oxides' values were calculated beforehand in the DFT code, with the same PAW files. A threshold shift is the vacuum step of a blank, which is the same stack with a layer of HfO₂, less this stack's.", "check_against_measurements": "This method missed its check: for six elements, differences between mean shifts were 0.32 V off, where 0.25 was allowed and predicting no change gives 0.44. That supports a large change's direction, and not its size. The other quantities are unchecked. No measured shift was compared for Ga. No measured shift was compared for Tl.", "limits": "There is no silicon channel, gate metal or fixed charge, and the layer was put at the interface by hand. The potentials have no explicit long-range electrostatics. PET-MAD's energies favour large dipoles more than r²SCAN's do, so it probably exaggerates differences between layers. The slab's free faces can set its gap. The melt's height is fixed by an assumed volume for each oxide, which the added thickness mostly repeats.", "note": "This is one small glass. Its step scatters from glass to glass by 0.6 to 1.2 V, depending on the layer, so only the mean of many is a prediction. A state's shares are as the DFT code divides it among the atoms, and another division would give other shares.", "zero_of_the_shifts": "The blank only adds HfO₂ to HfO₂, which should shift nothing, yet its vacuum step lies 0.26 ± 0.05 V from that of the stack with no layer, for an unknown cause. So the zero of these shifts is unsure by about that much, and those from the blank were mostly more negative than the measured ones.", "threshold_shift_of_all_cells_V": {"mean": -0.435, "standard_error": 0.077, "cells": 125, "mean_from_the_stack_with_no_layer": -0.174}, "r2SCAN": {"vacuum_step_hafnia_less_silica_eV": -1.743, "slab_gap_eV": 4.108, "highest_filled_state_shares": {"O": 0.72, "Si": 0.0, "Hf": 0.02, "Ga": 0.03, "Tl": 0.23}, "lowest_empty_state_shares": {"O": 0.49, "Si": 0.01, "Hf": 0.18, "Ga": 0.14, "Tl": 0.18}, "threshold_shift_V": 0.744, "largest_force_left_eV_per_angstrom": 0.05, "dopants": {"Ga": {"effective_coordination_number": 4.19, "oxygen_bond_angstrom": 1.889, "share_of_its_oxygens_on_Si": 0.25, "share_of_its_oxygens_on_Hf": 0.75}, "Tl": {"effective_coordination_number": 4.09, "oxygen_bond_angstrom": 2.796, "share_of_its_oxygens_on_Si": 0.22, "share_of_its_oxygens_on_Hf": 0.78}}, "Si_O_Si_bridges": 44, "oxygens_on_one_Si": 8, "O_O_bonds": 0}, "structure_from_the_learned_potentials": {"cell_angstrom": [10.5, 10.5, 29.0], "elements": "O O Si Si Si Si O Si O O O Si O O O O O O O O Si Si Si Si O O O O O O O Si O O O O O O Si O Si O O O Si Si Si Si O O Si Si Si O O O Si O O O O O O Si Si Si O O O O O O Hf O O O Hf O Hf O O Hf Hf O Hf O O O O Hf O Hf Hf O O O O O O O O O O O O O O O O Hf O O Hf Hf O Hf O O O O Hf Hf Hf O Hf Hf Hf Hf O O O O O O Hf O O O O Hf Hf O O Hf Ga O Ga Ga O O O Ga O O Ga Tl O O O Ga Tl O", "tags": "010000111110011101010010010000100010011011011011111011111011000100110000112111222221222122211122112221212111111212222112121212211211222112112121111111111111111111", "positions_angstrom": [[1.488, 1.186, 7.092], [3.559, 1.401, 10.04], [5.208, 3.607, 6.436], [2.001, 6.512, 8.657], [0.108, 1.765, 7.786], [2.524, 10.424, 6.866], [0.856, 10.487, 11.138], [8.333, 1.027, 11.975], [4.5, 2.533, 12.085], [8.484, 0.297, 13.404], [5.919, 4.528, 12.736], [10.142, 4.735, 8.086], [2.964, 9.984, 8.385], [8.379, 10.368, 10.836], [4.575, 9.525, 10.345], [9.274, 10.01, 15.637], [0.076, 7.246, 5.292], [6.807, 8.308, 10.638], [6.92, 10.474, 6.304], [8.967, 8.186, 13.623], [5.449, 0.636, 6.638], [6.545, 5.991, 6.578], [3.228, 1.677, 11.591], [3.738, 6.014, 6.301], [5.057, 3.62, 8.052], [6.386, 3.653, 10.227], [7.717, 6.801, 5.822], [5.443, 2.107, 5.959], [2.614, 6.814, 5.468], [1.752, 9.341, 5.934], [2.362, 7.171, 10.057], [5.653, 4.68, 9.116], [9.348, 0.839, 7.277], [1.266, 7.563, 7.661], [9.209, 7.718, 10.111], [9.539, 5.99, 7.266], [3.376, 6.123, 7.886], [4.965, 7.539, 12.294], [9.462, 6.191, 10.713], [9.103, 8.836, 6.407], [5.514, 8.801, 11.468], [0.266, 1.825, 9.375], [10.342, 3.314, 7.306], [9.653, 1.959, 11.736], [5.995, 3.184, 11.737], [9.23, 7.217, 6.222], [0.497, 1.571, 10.939], [9.449, 9.684, 14.074], [4.664, 5.438, 10.123], [9.292, 4.994, 9.571], [1.587, 9.849, 12.452], [4.172, 0.146, 9.263], [1.905, 6.831, 11.584], [8.552, 6.008, 12.08], [0.428, 6.212, 11.396], [1.914, 8.294, 12.322], [8.862, 6.525, 13.607], [7.96, 9.428, 8.502], [2.949, 0.339, 12.573], [7.084, 2.05, 12.117], [6.523, 4.466, 6.01], [3.907, 4.44, 5.873], [3.986, 0.092, 6.118], [8.135, 8.955, 10.029], [1.427, 7.761, 6.044], [8.323, 10.082, 7.075], [5.809, 9.905, 12.612], [2.842, 5.779, 12.342], [5.176, 6.732, 6.111], [1.083, 5.178, 8.697], [6.45, 5.825, 8.228], [5.37, 0.556, 8.258], [7.461, 1.492, 19.532], [5.62, 5.881, 16.278], [7.517, 4.334, 21.885], [3.381, 9.51, 15.15], [3.799, 6.79, 19.448], [9.328, 5.838, 20.129], [7.518, 8.115, 23.264], [0.522, 6.868, 21.683], [4.017, 4.34, 21.895], [5.768, 5.451, 22.169], [4.015, 8.118, 23.27], [4.319, 7.99, 17.866], [5.768, 0.207, 22.177], [0.517, 4.339, 21.895], [9.267, 1.569, 23.657], [7.025, 0.678, 17.649], [2.266, 1.574, 23.664], [4.017, 2.87, 23.288], [5.767, 1.571, 23.655], [0.666, 6.431, 16.04], [7.782, 6.937, 19.552], [1.14, 8.415, 16.887], [2.267, 9.266, 23.701], [2.267, 4.019, 23.708], [0.293, 0.48, 17.815], [7.284, 3.361, 19.116], [9.264, 4.014, 23.706], [0.52, 9.593, 21.885], [4.01, 1.621, 21.702], [2.273, 8.033, 19.592], [2.266, 6.824, 23.648], [4.978, 2.661, 18.083], [7.516, 1.616, 21.699], [2.464, 2.582, 19.038], [2.663, 6.864, 15.716], [6.761, 3.536, 16.207], [3.81, 5.185, 18.056], [7.262, 7.172, 16.365], [4.243, 0.072, 17.77], [4.005, 6.869, 21.684], [9.932, 9.271, 17.357], [0.519, 8.116, 23.269], [5.769, 9.262, 23.696], [2.267, 0.212, 22.182], [7.517, 9.589, 21.878], [9.238, 0.696, 20.03], [7.533, 6.096, 14.535], [4.016, 9.593, 21.885], [5.132, 9.942, 14.469], [0.517, 2.869, 23.289], [3.937, 1.228, 19.342], [9.268, 6.819, 23.636], [0.626, 1.464, 19.489], [9.267, 5.45, 22.168], [2.267, 5.456, 22.173], [0.546, 7.11, 19.665], [5.769, 0.518, 20.073], [5.77, 4.016, 23.707], [7.615, 5.824, 17.892], [9.264, 7.437, 16.407], [5.765, 6.822, 23.635], [0.519, 1.621, 21.702], [7.517, 2.867, 23.285], [5.805, 5.932, 19.828], [0.03, 3.192, 18.667], [9.266, 9.26, 23.694], [9.5, 8.302, 19.169], [1.662, 4.289, 18.37], [9.269, 0.206, 22.178], [7.066, 8.352, 18.214], [7.516, 6.863, 21.681], [5.997, 4.511, 18.071], [6.067, 4.631, 14.767], [5.331, 1.25, 15.112], [3.631, 5.374, 16.118], [3.016, 8.518, 16.608], [10.193, 5.954, 14.342], [1.73, 4.54, 16.355], [0.504, 5.995, 18.009], [5.953, 1.89, 16.668], [6.193, 8.901, 15.828], [2.262, 0.324, 20.084], [5.742, 9.516, 17.665], [9.557, 2.389, 16.21], [1.764, 2.409, 11.565], [0.517, 9.987, 13.677], [4.252, 4.175, 14.916], [4.607, 5.811, 11.889], [2.731, 2.277, 14.999], [2.17, 5.502, 20.028]]}, "structure_after_r2SCAN": {"cell_angstrom": [10.5, 10.5, 29.0], "elements": "O O Si Si Si Si O Si O O O Si O O O O O O O O Si Si Si Si O O O O O O O Si O O O O O O Si O Si O O O Si Si Si Si O O Si Si Si O O O Si O O O O O O Si Si Si O O O O O O Hf O O O Hf O Hf O O Hf Hf O Hf O O O O Hf O Hf Hf O O O O O O O O O O O O O O O O Hf O O Hf Hf O Hf O O O O Hf Hf Hf O Hf Hf Hf Hf O O O O O O Hf O O O O Hf Hf O O Hf Ga O Ga Ga O O O Ga O O Ga Tl O O O Ga Tl O", "tags": "010000111110011101010010010000100010011011011011111011111011000100110000112111222221222122211122112221212111111212222112121212211211222112112121111111111111111111", "positions_angstrom": [[1.488, 1.186, 7.092], [3.566, 1.407, 10.03], [5.208, 3.607, 6.436], [2.001, 6.512, 8.657], [0.108, 1.765, 7.786], [2.524, 10.424, 6.866], [0.849, 10.517, 11.145], [8.322, 1.064, 11.909], [4.49, 2.578, 12.051], [8.477, 0.359, 13.339], [5.928, 4.562, 12.685], [10.142, 4.735, 8.086], [2.964, 9.984, 8.385], [8.39, 10.384, 10.799], [4.578, 9.504, 10.317], [9.162, 10.077, 15.554], [0.076, 7.246, 5.292], [6.833, 8.29, 10.621], [6.92, 10.474, 6.304], [8.956, 8.252, 13.507], [5.449, 0.636, 6.638], [6.545, 5.991, 6.578], [3.225, 1.705, 11.568], [3.738, 6.014, 6.301], [5.057, 3.62, 8.052], [6.412, 3.666, 10.2], [7.717, 6.801, 5.822], [5.443, 2.107, 5.959], [2.614, 6.814, 5.468], [1.752, 9.341, 5.934], [2.366, 7.18, 10.054], [5.653, 4.68, 9.116], [9.348, 0.839, 7.277], [1.266, 7.563, 7.661], [9.245, 7.738, 10.074], [9.539, 5.99, 7.266], [3.376, 6.123, 7.886], [4.967, 7.56, 12.27], [9.466, 6.208, 10.667], [9.103, 8.836, 6.407], [5.535, 8.801, 11.425], [0.279, 1.834, 9.367], [10.342, 3.314, 7.306], [9.637, 2.005, 11.687], [5.988, 3.211, 11.701], [9.23, 7.217, 6.222], [0.496, 1.597, 10.93], [9.42, 9.74, 14.007], [4.645, 5.412, 10.122], [9.285, 4.992, 9.554], [1.582, 9.877, 12.456], [4.172, 0.146, 9.263], [1.887, 6.852, 11.573], [8.519, 6.044, 12.002], [0.42, 6.217, 11.374], [1.884, 8.319, 12.308], [8.831, 6.595, 13.508], [7.96, 9.428, 8.502], [2.962, 0.359, 12.547], [7.065, 2.069, 12.067], [6.523, 4.466, 6.01], [3.907, 4.44, 5.873], [3.986, 0.092, 6.118], [8.154, 8.958, 10.016], [1.427, 7.761, 6.044], [8.323, 10.082, 7.075], [5.847, 9.937, 12.528], [2.827, 5.811, 12.344], [5.176, 6.732, 6.111], [1.083, 5.178, 8.697], [6.45, 5.825, 8.228], [5.37, 0.556, 8.258], [7.425, 1.615, 19.369], [5.57, 5.984, 16.125], [7.482, 4.473, 21.717], [3.324, 9.61, 15.016], [3.763, 6.904, 19.285], [9.294, 5.952, 19.965], [7.483, 8.254, 23.096], [0.488, 7.007, 21.515], [3.983, 4.479, 21.727], [5.733, 5.59, 22.0], [3.981, 8.257, 23.102], [4.293, 8.1, 17.718], [5.733, 0.346, 22.009], [0.483, 4.478, 21.726], [9.232, 1.708, 23.489], [6.991, 0.8, 17.503], [2.232, 1.713, 23.496], [3.982, 3.009, 23.12], [5.733, 1.71, 23.486], [0.625, 6.541, 15.903], [7.751, 7.051, 19.393], [1.086, 8.52, 16.756], [2.233, 9.405, 23.533], [2.232, 4.158, 23.539], [0.283, 0.585, 17.651], [7.201, 3.48, 18.992], [9.229, 4.153, 23.538], [0.485, 9.732, 21.716], [3.975, 1.76, 21.533], [2.233, 8.137, 19.423], [2.231, 6.963, 23.48], [4.913, 2.786, 17.882], [7.481, 1.755, 21.531], [2.431, 2.717, 18.915], [2.624, 6.978, 15.589], [6.765, 3.642, 16.069], [3.765, 5.303, 17.901], [7.216, 7.278, 16.22], [4.209, 0.179, 17.626], [3.971, 7.008, 21.516], [9.886, 9.382, 17.242], [0.484, 8.255, 23.101], [5.735, 9.401, 23.528], [2.233, 0.351, 22.014], [7.483, 9.728, 21.71], [9.207, 0.818, 19.855], [7.504, 6.187, 14.426], [3.981, 9.732, 21.716], [5.076, 10.05, 14.338], [0.482, 3.008, 23.121], [3.905, 1.356, 19.176], [9.234, 6.958, 23.468], [0.6, 1.582, 19.314], [9.233, 5.589, 22.0], [2.232, 5.595, 22.005], [0.512, 7.214, 19.497], [5.734, 0.644, 19.915], [5.736, 4.155, 23.539], [7.561, 5.943, 17.743], [9.223, 7.535, 16.278], [5.731, 6.961, 23.467], [0.484, 1.76, 21.534], [7.482, 3.006, 23.117], [5.759, 6.043, 19.68], [-0.008, 3.292, 18.466], [9.231, 9.398, 23.526], [9.459, 8.412, 19.04], [1.625, 4.399, 18.207], [9.234, 0.345, 22.009], [7.036, 8.482, 18.07], [7.481, 7.002, 21.512], [5.942, 4.629, 17.923], [6.039, 4.714, 14.658], [5.297, 1.353, 14.974], [3.581, 5.474, 15.956], [2.966, 8.628, 16.475], [10.157, 6.005, 14.23], [1.698, 4.638, 16.196], [0.457, 6.085, 17.852], [5.942, 2.01, 16.51], [6.138, 9.008, 15.683], [2.237, 0.445, 19.913], [5.708, 9.63, 17.505], [9.538, 2.561, 16.059], [1.763, 2.434, 11.551], [0.506, 10.03, 13.675], [4.229, 4.246, 14.802], [4.582, 5.837, 11.865], [2.703, 2.346, 14.938], [2.125, 5.619, 19.865]]}, "run_times": ["melt and quench of 2 cells with the learned potential PET-MAD, 64 runs (162 atoms): 3,101 to 7,456 s each on 4 vCPUs (AMD EPYC, Intel Xeon).", "r²SCAN relaxation, 126 runs (162 atoms): 112 to 1,014 s each on 16 vCPUs (AMD EPYC, Intel Xeon).", "HSE06 single point, 4 runs (162 atoms): 435 to 557 s each on 16 vCPUs (AMD EPYC)."]}